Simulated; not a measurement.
{"material": "amorphous C₆₁H₂₆Si₁₃ at 2.072 g/cm³", "family": "covalent amorphous films", "design": {"base": "C", "second": "H", "second_percent": 26, "third": "Si", "third_percent": 13, "fourth": null, "fourth_percent": 0, "packing": 79}, "nominal_atomic_percent": {"C": 61.0, "H": 26.0, "Si": 13.0}, "method": "One cell of this glass, which learned potentials quenched from the melt and DFT then relaxed. One cell's values scatter about the glass's. Springs hindered gas molecules from forming while it was hot, and where there is Si they also hinder any O from bonding to C or H. The density is an input. So fast a quench leaves far more dangling bonds than a real film has, and the composition may really crystallise or unmix. VASP then calculated the cells in r²SCAN+rVV10 at one k-point, without spin. A cell counts as relaxed if no force is over 0.15 eV/Å. A learned potential proposes how the ions follow a strain or a field, and directions in which it slides are pinned. That can leave one cell's modulus a fifth too high. The moduli are Voigt's averages, an upper bound. Neighbours are counted within 0.4 Å of the sum of their covalent radii but not across four-membered rings, and their means are over the atoms other than hydrogen. The mean bond length averages each kind of bond's median, and leaves out bonds to hydrogen. The formation energy is from the elements' crystals and molecules, whose runs had their own cutoff and k-meshes, with no correction. The electrons' responses are plain r²SCAN's. The spectrum is of independent electrons on a finer mesh, with the empty bands raised by HSE06's shift. The index is at 633 nm, from ε∞ in a finite field, with that spectrum's dispersion. A defect's absorption can pull a cell's index below √ε∞.", "check_against_measurements": {"summary": "Against measurements on deposited films, at their measured densities, this method's mean error, and its root-mean-square error in a change, were: Young's modulus 15% high and 31% (9 cases, and 4 with no value); index 31% high and 76% (10 cases, and 7 with no value); dielectric constant κ 4% low and 23% (13 cases, and 1 with no value). Over amorphous materials of all sorts, they were 1% high and 2% for 50 bond lengths, and 1% high and 13% for 53 coordination numbers. The index did no better than predicting no change. No formation energy or thermal conductivity was compared.", "properties": {"Young's modulus": {"bar": "missed, with an error in a change of 31%, against a bar of 22% and 143% for predicting no change", "least_change_taken_as_resolved": "37%"}, "dielectric constant κ": {"bar": "missed, with an error in a change of 23%, against a bar of 15% and 40% for predicting no change", "least_change_taken_as_resolved": "27%"}, "mean bond length": {"bar": "missed, with an error in a change of 2.7% among films, against a bar of 2% and 22% for predicting no change", "least_change_taken_as_resolved": "4%"}, "mean coordination number": {"bar": "missed, with an error in a change of 13% (15% among films), against a bar of 10% and 69% for predicting no change", "least_change_taken_as_resolved": "17%"}}, "failed": {"refractive index": "an error in a change of 76%, against a bar of 3.5% and 18% for predicting no change"}}, "atoms_in_the_cell": {"C": 75, "H": 32, "Si": 16}, "density_g_per_cm3": 2.072, "youngs_modulus_gpa": 156.199, "mean_coordination": 3.429, "mean_bond_length_angstrom": 1.657, "formation_energy_ev_per_atom": 0.307, "pressure_gpa": -0.192, "bulk_modulus_gpa": 105.594, "shear_modulus_gpa": 62.307, "hse06_gap_between_levels_at_gamma_ev": 0.266, "failures": ["It gave no response to a field. Its ε∞ was very uneven or far too large, as a level in the gap can make it, and is left out."], "structure_from_the_learned_potential": {"cubic_cell_side_angstrom": 10.347, "positions_angstrom": {"C": [[1.204, 0.336, 9.617], [8.871, 4.664, 0.199], [8.554, 1.479, 5.348], [1.183, 5.898, 10.066], [1.347, 7.187, 0.493], [4.944, 2.916, 10.24], [7.748, 9.096, 5.203], [3.951, 2.941, 4.855], [0.994, 4.631, 0.531], [6.686, 6.157, 1.176], [8.561, 0.478, 0.862], [0.022, 5.981, 8.976], [8.581, 1.859, 0.782], [7.558, 4.06, 0.406], [8.695, 2.357, 7.666], [0.347, 8.532, 3.408], [4.776, 0.74, 4.651], [8.029, 7.745, 8.425], [5.834, 4.243, 4.105], [6.157, 0.915, 9.435], [2.033, 2.688, 1.46], [1.447, 9.683, 0.28], [1.886, 7.31, 1.753], [8.197, 4.868, 3.91], [3.521, 4.861, 0.96], [0.119, 7.312, 8.124], [6.546, 8.625, 2.409], [5.178, 9.726, 4.198], [9.031, 5.867, 9.742], [1.696, 8.604, 2.546], [1.038, 4.075, 4.163], [0.459, 7.849, 4.792], [1.272, 0.152, 5.333], [9.185, 1.453, 6.528], [0.494, 6.313, 5.063], [4.097, 9.122, 3.317], [6.474, 9.885, 3.292], [7.412, 2.668, 0.462], [6.52, 10.027, 10.04], [3.095, 3.872, 8.867], [6.405, 7.419, 3.181], [6.777, 5.066, 3.522], [5.824, 1.085, 8.134], [9.847, 2.679, 1.35], [0.846, 1.976, 1.623], [1.463, 5.311, 4.47], [1.514, 9.866, 1.662], [6.535, 6.187, 2.615], [1.6, 1.972, 7.494], [9.179, 7.695, 7.503], [2.799, 8.877, 3.6], [7.554, 9.846, 0.55], [8.778, 0.685, 4.076], [4.188, 1.743, 3.975], [7.305, 7.202, 0.516], [8.111, 6.903, 9.659], [5.683, 0.344, 6.905], [2.176, 4.039, 1.057], [8.485, 3.685, 7.054], [6.109, 2.149, 10.26], [0.948, 0.664, 2.244], [1.16, 8.398, 10.096], [6.3, 4.932, 0.385], [4.966, 4.122, 0.83], [0.264, 4.92, 7.782], [0.628, 8.503, 8.827], [9.35, 4.703, 6.948], [7.585, 8.511, 1.285], [3.761, 2.748, 9.356], [10.055, 3.996, 0.614], [0.411, 9.944, 8.494], [7.712, 9.963, 4.157], [4.455, 4.249, 4.335], [4.646, 2.56, 6.161], [5.077, 1.151, 5.982]], "H": [[7.593, 3.761, 6.434], [8.382, 3.814, 4.15], [7.645, 2.072, 5.282], [8.872, 5.17, 3.102], [7.816, 8.792, 8.678], [6.191, 7.454, 4.235], [5.948, 9.154, 9.739], [9.911, 8.105, 2.784], [8.581, 8.393, 1.723], [9.689, 10.11, 8.745], [6.138, 5.256, 9.695], [5.201, 3.737, 1.825], [2.052, 0.894, 5.149], [9.458, 0.034, 1.27], [6.359, 0.428, 2.667], [0.005, 3.776, 4.299], [2.928, 2.14, 1.695], [2.888, 3.013, 5.083], [9.461, 2.977, 2.344], [3.902, 1.677, 2.941], [5.486, 3.224, 6.375], [5.607, 2.126, 7.962], [6.557, 5.996, 6.772], [1.683, 3.315, 3.758], [9.428, 2.393, 8.469], [3.949, 8.568, 9.055], [3.499, 0.058, 8.259], [7.778, 1.952, 8.078], [0.648, 1.2, 9.974], [6.3, 3.344, 4.51], [8.544, 1.333, 3.23], [3.957, 2.691, 6.983]], "Si": [[9.148, 8.128, 5.76], [1.515, 3.589, 7.992], [1.178, 6.332, 6.839], [0.184, 0.041, 3.805], [6.357, 7.288, 7.486], [3.105, 5.548, 9.596], [3.339, 5.706, 4.407], [3.284, 7.153, 6.391], [0.489, 0.714, 6.895], [6.052, 9.08, 5.967], [4.747, 8.348, 1.767], [9.073, 5.77, 5.433], [3.406, 6.353, 2.156], [2.724, 1.219, 8.709], [2.03, 8.81, 5.272], [4.286, 7.234, 8.504]]}}, "structure_relaxed_by_dft": {"cubic_cell_side_angstrom": 10.347, "positions_angstrom": {"C": [[1.292, 0.361, 9.604], [8.865, 4.681, 0.207], [8.552, 1.506, 5.354], [1.184, 5.9, 10.059], [1.347, 7.196, 0.503], [4.944, 2.916, 10.224], [7.722, 9.105, 5.212], [3.916, 2.927, 4.883], [0.986, 4.631, 0.536], [6.667, 6.154, 1.167], [8.567, 0.465, 0.86], [0.028, 6.004, 8.99], [8.57, 1.85, 0.807], [7.554, 4.062, 0.412], [8.743, 2.367, 7.689], [0.334, 8.516, 3.395], [4.758, 0.727, 4.647], [8.003, 7.756, 8.42], [5.812, 4.189, 4.086], [6.183, 0.916, 9.419], [2.04, 2.678, 1.423], [1.507, 9.693, 0.284], [1.905, 7.325, 1.748], [8.175, 4.831, 3.9], [3.531, 4.881, 0.958], [0.109, 7.332, 8.144], [6.529, 8.588, 2.414], [5.16, 9.712, 4.179], [9.028, 5.881, 9.741], [1.696, 8.621, 2.544], [1.032, 4.081, 4.164], [0.46, 7.856, 4.79], [1.258, 0.158, 5.309], [9.201, 1.469, 6.53], [0.499, 6.314, 5.077], [4.085, 9.121, 3.28], [6.453, 9.872, 3.291], [7.405, 2.661, 0.494], [6.495, 10.02, 10.055], [3.099, 3.892, 8.843], [6.488, 7.374, 3.22], [6.777, 4.999, 3.499], [5.916, 1.08, 8.098], [9.828, 2.689, 1.38], [0.833, 1.983, 1.621], [1.46, 5.321, 4.465], [1.539, 9.88, 1.662], [6.557, 6.167, 2.624], [1.623, 1.977, 7.454], [9.165, 7.718, 7.515], [2.791, 8.889, 3.603], [7.548, 9.832, 0.555], [8.741, 0.696, 4.077], [4.114, 1.723, 4.0], [7.302, 7.194, 0.515], [8.099, 6.91, 9.648], [5.717, 0.328, 6.883], [2.179, 4.04, 1.068], [8.487, 3.696, 7.091], [6.113, 2.154, 10.252], [0.942, 0.676, 2.242], [1.15, 8.409, 10.107], [6.288, 4.928, 0.369], [4.962, 4.129, 0.816], [0.265, 4.932, 7.792], [0.633, 8.52, 8.842], [9.341, 4.724, 6.966], [7.585, 8.497, 1.289], [3.77, 2.766, 9.333], [10.05, 4.007, 0.623], [0.443, 9.977, 8.495], [7.687, 9.971, 4.167], [4.43, 4.227, 4.309], [4.646, 2.543, 6.168], [5.101, 1.14, 5.965]], "H": [[7.58, 3.745, 6.484], [8.385, 3.799, 4.21], [7.653, 2.12, 5.285], [8.882, 5.142, 3.118], [7.786, 8.809, 8.671], [6.356, 7.4, 4.294], [5.907, 9.156, 9.755], [9.91, 8.059, 2.769], [8.592, 8.384, 1.718], [9.73, 10.166, 8.777], [6.143, 5.262, 9.672], [5.188, 3.724, 1.81], [2.019, 0.918, 5.115], [9.477, 0.012, 1.242], [6.329, 0.404, 2.645], [10.346, 3.77, 4.285], [2.943, 2.109, 1.601], [2.858, 3.012, 5.143], [9.435, 3.016, 2.364], [3.771, 1.662, 2.98], [5.474, 3.23, 6.38], [5.779, 2.136, 7.902], [6.505, 5.961, 6.839], [1.69, 3.319, 3.777], [9.513, 2.419, 8.467], [3.908, 8.612, 9.108], [3.554, 0.085, 8.186], [7.858, 1.939, 8.152], [0.745, 1.224, 10.008], [6.274, 3.279, 4.488], [8.508, 1.344, 3.225], [3.97, 2.626, 7.01]], "Si": [[9.137, 8.156, 5.767], [1.506, 3.579, 7.996], [1.164, 6.352, 6.848], [0.146, 0.026, 3.789], [6.309, 7.283, 7.509], [3.092, 5.555, 9.597], [3.339, 5.713, 4.358], [3.285, 7.16, 6.386], [0.506, 0.71, 6.889], [6.016, 9.043, 5.955], [4.709, 8.413, 1.697], [9.053, 5.803, 5.437], [3.456, 6.383, 2.149], [2.757, 1.229, 8.672], [2.028, 8.824, 5.277], [4.22, 7.282, 8.518]]}}, "run_times": ["melt and quenches on learned NEPs in LAMMPS, and an anneal on PET-MAD-S 1.6, 6 runs (123 atoms): 7,234 to 8,736 s each on 4 vCPUs (AMD EPYC).", "r²SCAN+rVV10 relaxation in VASP, 6 runs (123 atoms): 403 to 632 s each on 16 vCPUs (AMD EPYC, Intel Xeon).", "r²SCAN response to a field in VASP, 2 runs (123 atoms): 907 to 2,907 s each on 16 vCPUs (AMD EPYC, Intel Xeon).", "r²SCAN+rVV10 force constants in VASP, 2 runs (123 atoms): 552 to 614 s each on 16 vCPUs (AMD EPYC).", "r²SCAN+rVV10 elastic constants in VASP, 6 runs (123 atoms): 518 to 1,216 s each on 16 vCPUs (AMD EPYC, Intel Xeon).", "HSE06 levels in VASP, 4 runs (123 atoms): 101 to 362 s each on 16 vCPUs (AMD EPYC, Intel Xeon).", "r²SCAN optical spectrum in VASP, 4 runs (123 atoms): 369 to 583 s each on 16 vCPUs (AMD EPYC, Intel Xeon).", "r²SCAN response to a field in VASP, with no result, 2 runs: 55 s each on 16 vCPUs (Intel Xeon)."]}